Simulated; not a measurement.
{"formula": "Al6Ge5", "space_group": "R-3c", "property": "Seebeck coefficient against doping and temperature", "of": {"carriers": "holes"}, "method": {"name": "Boltzmann equation at a constant relaxation time, on HSE06's bands with spin–orbit coupling, as our own script fitted them to its levels and r²SCAN's", "program": "The DFT code and BoltzTraP2 26.3.1", "known_error": "In our tests on 16 doped crystals with gaps under 1 eV in r²SCAN, it missed 66 measured coefficients by 20 μV/K in the median, and nine in ten by under 70."}, "notes": ["BoltzTraP2 interpolated the bands from 588 k-points that symmetry leaves distinct, and misses further points near the edges by about 4 meV.", "Each mass is that of one parabolic band with as many holes and the same conductivity or Seebeck coefficient. Those are of the holes alone, and count the undoped crystal's own among them.", "The values without an axis are for grains of all orientations side by side.", "While one sign of carrier conducts, the coefficient depends on how the relaxation time changes with energy, and not on its length. The second set of values has scattering in proportion to the density of states, which in doped crystals missed measurements by more, nearly always falling short, and sometimes had the wrong sign.", "Doping only moves the Fermi level in the static crystal's bands, which is crude at 10²¹ per cm³. Phonon drag and polarons are left out, and whether the crystal can be so doped or so heated isn't calculated."], "caution": "Some of these results are doubtful; see the notes after them.", "structure": {"cell": {"a": 11.456, "c": 11.665}, "sites": [["Al", "36f", 0.0763, 0.2388, 0.4091], ["Ge", "12c", 0, 0, 0.1435], ["Ge", "18e", 0.3498, 0, 0.25]], "relaxed_in": "r²SCAN", "starting_structure": "a calculated one from the Materials Project"}, "values": {"net_doping_per_cm3": [1e+18, 1e+19, 1e+20, 1e+21], "seebeck_coefficient_microvolt_per_K": {"300 K": [412, 221, 92, 61], "600 K": [533, 344, 182, 105], "900 K": [108, 418, 262, 139]}, "seebeck_coefficient_with_scattering_by_density_of_states_microvolt_per_K": {"300 K": [358, 166, 31, 23], "600 K": [447, 252, 85, 35], "900 K": [311, 313, 140, 49]}, "seebeck_coefficient_by_axis_microvolt_per_K": {"a": {"300 K": [408, 218, 88, 50], "600 K": [522, 332, 167, 87], "900 K": [122, 396, 238, 119]}, "c": {"300 K": [465, 271, 126, 83], "600 K": [625, 440, 273, 141], "900 K": [54, 515, 358, 176]}}, "conductivity_over_relaxation_time_1e18_per_ohm_m_s": {"300 K": [0.08, 0.77, 6.2, 50], "600 K": [0.065, 0.64, 5.7, 51], "900 K": [0.16, 0.59, 5.4, 49]}, "conductivity_over_relaxation_time_by_axis_1e18_per_ohm_m_s": {"a": {"300 K": [0.11, 1.1, 8.3, 52], "600 K": [0.088, 0.85, 7.4, 51], "900 K": [0.19, 0.72, 6.5, 48]}, "c": {"300 K": [0.014, 0.15, 1.9, 47], "600 K": [0.021, 0.21, 2.5, 51], "900 K": [0.095, 0.32, 3.4, 52]}}, "undoped_seebeck_coefficient_microvolt_per_K": {"600 K": -205, "900 K": -133}, "undoped_seebeck_coefficient_with_scattering_by_density_of_states_microvolt_per_K": {"600 K": 318, "900 K": 194}, "undoped_seebeck_coefficient_by_axis_microvolt_per_K": {"a": {"600 K": -135, "900 K": -111}, "c": {"600 K": -500, "900 K": -210}}, "undoped_conductivity_over_relaxation_time_1e18_per_ohm_m_s": {"600 K": 0.0066, "900 K": 0.15}, "undoped_conductivity_over_relaxation_time_by_axis_1e18_per_ohm_m_s": {"a": {"600 K": 0.0079, "900 K": 0.18}, "c": {"600 K": 0.0038, "900 K": 0.1}}, "undoped_carriers_of_each_sign_per_cm3": {"600 K": 4.1e+16, "900 K": 1.1e+18}, "fermi_level_below_the_valence_band_top_eV": {"300 K": [-0.06, 0.0, 0.11, 0.35], "600 K": [-0.19, -0.07, 0.08, 0.33], "900 K": [-0.31, -0.17, 0.03, 0.3]}, "conductivity_mass_in_electron_masses": {"300 K": [0.35, 0.37, 0.46, 0.56], "600 K": [0.43, 0.44, 0.49, 0.55], "900 K": [0.49, 0.5, 0.52, 0.57]}, "seebeck_mass_in_electron_masses": {"300 K": [0.53, 0.53, 0.7, 2.1], "600 K": [0.7, 0.72, 0.88, 1.9], "900 K": [1.0, 1.0, 1.2, 1.8]}, "highest_power_factor_over_relaxation_time_1e10_W_per_m_K2_s": {"300 K": 18, "600 K": 56, "900 K": 95}, "doping_at_that_power_factor_per_cm3": {"300 K": 1e+21, "600 K": 1e+21, "900 K": 1e+21}, "seebeck_coefficient_at_that_power_factor_microvolt_per_K": {"300 K": 61, "600 K": 105, "900 K": 139}, "with_a_coefficient_of_at_least_100_microvolt_per_K": {"highest_power_factor_over_relaxation_time_1e10_W_per_m_K2_s": {"300 K": 5.1}, "doping_at_that_power_factor_per_cm3": {"300 K": 8e+19}, "seebeck_coefficient_at_that_power_factor_microvolt_per_K": {"300 K": 100}}, "gap_of_these_bands_eV": 0.78}, "ground_state": {"method": "r²SCAN", "program": "dft", "energy_above_hull_meV_per_atom": 47, "magnetic_order": "none"}, "notes_on_the_results": {"notes": ["The bands are r²SCAN's, corrected by a fit to HSE06's own levels at 36 k-points. Near the edges the fit misses a point that is left out of it by about 6 meV, on average.", "The bands have a gap of 0.78 eV, against a gap of 0.63 eV in r²SCAN with spin–orbit coupling.", "Within 0.3 eV of their top, the valence bands have maxima at Γ (one valley), at Γ (one valley, 0.09 eV lower), at a point near k = (0, 0, 0.5) (2 valleys, 0.25 eV lower) and at a point near k = (0, 0, 0.44) (2 valleys, 0.28 eV lower). Here k is in the reciprocal axes of the conventional cell. Valleys with a barrier of under 15 meV between them count as one.", "The undoped crystal's own electrons and holes change the coefficient by 10 μV/K or more up to 10¹⁹ per cm³ at 900 K, and the second set's often at heavier doping and lower temperature too. Those values hang on the gap, and on giving electrons and holes the same relaxation time.", "The undoped values hang on the gap, and the coefficient above all on the assumption that electrons and holes have the same relaxation time. At 600 and 900 K the two sets disagree even in its sign, so the bands alone don't settle it. At 600 K they hold only for a perfect crystal, since a real one's defects can outnumber so few carriers. At 300 K the gap is too wide for the sums to give them.", "The highest power factor is sought among the dopings of 10¹⁷ to 10²¹ per cm³ that give the coefficient the carriers' own sign, and leave the Fermi level within 0.5 eV of the gap. At 300, 600 and 900 K it is still rising at one of those limits. At 300 K its coefficient is under 100 μV/K in size, so the carriers' own conduction of heat would leave a poor thermoelectric.", "The remaining notes are on the crystal's structure and ground state.", "At its size, the gap in r²SCAN is typically 20 to 40% too narrow, by our tests, and can be under half the real one."]}, "run_times": {"this_property": ["r²SCAN+SOC single point with band energies, 13 runs (22 atoms, 54 k-points): from 13 s (bands at 8 k-points) to 61 s (bands at 64 k-points) on 16 vCPUs, summing to 9.4 min.", "Gaussian-process model of a hybrid's correction to the bands, 3 runs: 3 to 4 s each on 4 vCPUs (AMD EPYC), summing to 11 s.", "HSE06+SOC single point with band energies, 5 runs (22 atoms, 3×3×3 k-mesh, bands at 6 k-points, light settings): 4.0 to 5.7 min each on 16 vCPUs (AMD EPYC), summing to 25 min.", "BoltzTraP2, band interpolation and Boltzmann transport (22 atoms, 16 bands, 588 irreducible k-points): 10 s on 4 vCPUs (AMD EPYC).", "BoltzTraP2, band interpolation and search for valleys (22 atoms, 16 bands, 588 irreducible k-points): 9 s on 4 vCPUs (AMD EPYC).", "Together these used 9.1 vCPU-hours."]}}